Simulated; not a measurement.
{"formula": "Li2Ti6O13", "space_group": "C2/m", "property": "band gap under pressure", "method": {"name": "r²SCAN, from cells of slightly less and more volume with the shape and atoms relaxed, at 0 K", "program": "dft", "known_error": "In our tests of r²SCAN on nine mostly stiff crystals without moments, the gap's dE/d ln V was on average 1.0 eV from the measured one and its dE/dP 7 meV per GPa, though a soft crystal's error per GPa can be many times that."}, "notes": ["The remaining notes are on the crystal's structure and ground state.", "In a wide-gap oxide of Ti, V, Nb, Ta, Mo or W, the gap in r²SCAN is typically 0 to 15% below the measured edge of absorption, by our tests."], "values": {"gap_slope_with_pressure_meV_per_GPa": 22.4, "gap_slope_with_log_volume_eV": -3.09, "least_direct_gap_slope_with_log_volume_eV": -2.93, "hydrostatic_bulk_modulus_GPa": 138}, "structure": {"cell": {"a": 15.377, "b": 3.743, "c": 9.163, "beta": 99.5}, "sites": [["Li", "4i", 0.049, 0, 0.7527], ["Ti", "4i", 0.115, 0, 0.0939], ["Ti", "4i", 0.167, 0, 0.4354], ["Ti", "4i", 0.2295, 0, 0.7711], ["O", "2a", 0, 0, 0], ["O", "4i", 0.0736, 0, 0.2879], ["O", "4i", 0.1292, 0, 0.6129], ["O", "4i", 0.1584, 0, 0.9049], ["O", "4i", 0.2389, 0, 0.2432], ["O", "4i", 0.2958, 0, 0.5725], ["O", "4i", 0.3531, 0, 0.8878]], "relaxed_in": "r²SCAN", "starting_structure": "a measured one from the Crystallography Open Database"}, "ground_state": {"method": "r²SCAN", "program": "dft", "energy_above_hull_meV_per_atom": 27, "band_gap_eV": 3.43, "magnetic_order": "none"}, "notes_on_the_results": {"notes": ["With 2% less and more volume (steps of 0.02 in ln V), and the shape and atoms relaxed, the pressure changes by +2.85 and −2.67 GPa, which is a bulk modulus of 138 GPa. Each 1% of volume changes a by 0.45%, b by 0.32% and c by 0.27%, and the angles too.", "The r²SCAN gap changes by +59 meV when squeezed and by −65 meV when stretched, so dE/d ln V is −3.09 eV and dE/dP is 22.4 meV per GPa.", "The least direct gap changes by +57 meV when squeezed and by −60 meV when stretched, so its dE/d ln V is −2.93 eV and its dE/dP is 21.2 meV per GPa."]}, "run_times": {"this_property": ["r²SCAN relaxation in a fixed cell, 7 runs (21 atoms, 150 k-points): from 18 s (5 steps) to 96 s (8 steps) on 16 vCPUs, summing to 4.0 min.", "r²SCAN single point with band energies, 3 runs (21 atoms, 36 k-points): from 6 s to 9 s (both of those: bands at 32 k-points) on 16 vCPUs, summing to 23 s.", "Together these used 71 vCPU-minutes."]}}